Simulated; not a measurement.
{"fragment": "Ru(chd)", "formula": "RuC6H8", "covered_by": "C6H6*, 3 in the cell, or 1.9 a nm²", "abbreviations": {"chd": "1,3-cyclohexadiene, C6H8", "C6H6": "benzene, C6H6"}, "face": "Ru(0001)", "about": "Part of a network of reactions for the thermal atomic layer deposition of Ru on itself. The slab was cut from the crystal at rev-vdW-DF2's lattice (a = 2.711, c = 4.276 Å), and is 6.4 Å thick, with its lowest 50% of atoms held. In rev-vdW-DF2's tests of this slab with Cl, CO and an adatom, a finer k-mesh than the energies' moved an energy of adsorption by up to 0.01 eV (0.5%), a wider cell (where the site was the same) by 0.01 eV (0.6%), and more held layers by 0.07 eV (3.3%), where the percentages are of those energies' mean size.", "method": "Plane-wave PAW DFT in our DFT code. rev-vdW-DF2 made the structures and vibrations, from starts that learned potentials proposed, and r²SCAN+rVV10, optB88-vdW and RPBE are single points on those structures. optB88-vdW is close kin to rev-vdW-DF2, so their agreement shows little. RPBE has no dispersion, so it binds large fragments too weakly, to the slab and to each other. A star marks what is adsorbed. Energies are electronic, with no zero-point energy unless they say so. PET-MAD ran with D3 dispersion. The slab is Ru100, with its lowest 50 atoms held, in a cell of 1.59 nm² by 25 Å, with a dipole correction. Its k-mesh is 2×2 shifted for structures and 3×3 shifted for energies, which are extrapolated from a Gaussian smearing of 0.2 eV. Each energy had a search for lower electronic states. rev-vdW-DF2's also tested for a magnet, and the other methods have spin only where it found one. In a bond or a structure the slab's atoms are marked (s) and the layer's (l), and z is from the slab's highest atom under the layer alone. Atoms count as bonded within 1.22 times the sum of their covalent radii plus 0.1 Å, and hollows of different stacking aren't told apart. Wavenumbers are with the slab held still, so by the reduced mass the stretch of a bond to one of its atoms is too low, by up to about half where that atom is much the lighter. The layer is held still too, so the stretch of a heavy atom's bond to one of its light atoms can be several times too low. The layer's copies are spectators, and whatever the equation names is added to them. Every structure has that same count, which stay whole on the slab but are arranged anew, and its energy is taken against the layer alone, as its own search arranged it, which needn't be the lowest way. What is added can squeeze the spectators into the rest of a small cell, which can cost more than on a wide face at this coverage. Only a metal atom that is added, bare or in a complex, may bond to spectators, and not if one of its ligands is their like. Any other bond to one counts as another species, and so as another step. Whether such a layer would form, or last at a process's temperature, isn't tested here.", "the_layer_alone_in_rev-vdW-DF2": {"copies_by_their_bonds": {"C to 1 Ru (×6)": 3}}, "known_errors": ["Against 9 binding energies of H, O and small molecules on Ru, Rh and Ir, derived from measurements, the mean absolute error was 0.33 eV (29% of the mean size) in rev-vdW-DF2, 0.49 (43%) in r²SCAN+rVV10, 0.33 (29%) in optB88-vdW and 0.29 (25%) in RPBE. In rev-vdW-DF2, all of them were too strong. RPBE's error is mostly that of NH₃ and two alkanes, which it binds too weakly or not at all. In rev-vdW-DF2, 7 differences between them of over 0.2 eV (0.61 on average) were 25% off, and 100% had the right sign. So rev-vdW-DF2 missed our pass mark (0.2 eV and 25%, with differences under 50% off and 85% right in sign). Trends between faces are barely tested. No measured case had a halogen, a precursor or a large ligand, or was on Mo or a compound.", "In all 26 whole reactions that were checked against tabulated enthalpies (of metal halides, carbonyls and RuO₄), all four methods put the way from the gaseous precursor to the film too far uphill, by a mean 1.6 to 1.9 eV a molecule (47% to 57% of the mean size). Their spread doesn't show this error, and how it's shared among the steps is unknown.", "That check is of clean faces. Among spectators only two values were checked, water's binding among O on Ru and CO's barrier to burning among O on Rh (with 0.44 of a layer, against the measured 0.5), and the mean absolute error was 0.18 eV (20% of the mean size) in rev-vdW-DF2, 0.33 (37%) in r²SCAN+rVV10, 0.18 (21%) in optB88-vdW and 0.27 (30%) in RPBE. These are too few for a pass.", "A lower arrangement may exist. A fragment that is no step's reactant has seldom had such a start.", "Of 161 random states and tops on covered faces, a search twice as long from another seed found one lower by over 0.1 eV for 29 (18%), by 1.12 eV at most, and only a higher one for 25. It found one for 1 of the 2 that had none.", "In 14 random cases with no spin in the narrower cells, VASP's r²SCAN+rVV10 gave the saddles' heights over their two ends within 0.008 eV of this program's on average (1.0% of their mean size), and 0.04 eV at worst."], "search": "The learned potential PET-MAD relaxed 56 starts, and then 32 changes to the lowest. Some were set aside, as a spectator rose out of contact with the slab (18 starts); a spectator broke up (4 starts). Another learned potential relaxed the lowest again. DFT relaxed 4 of the proposed structures.", "reaction": "Ru(solid) + 6 CH4(g) → Ru(chd)* + 8 H2(g)", "its_energy_eV": {"covered": {"rev-vdW-DF2": 5.96, "r²SCAN+rVV10": 6.6, "optB88-vdW": 5.87, "RPBE": 8.14, "range": "2.27 eV, 34% of their mean size (0.73 eV without RPBE)", "signs": "agree"}, "clean": {"rev-vdW-DF2": 5.57, "r²SCAN+rVV10": 6.12, "optB88-vdW": 5.49, "RPBE": 7.22}}, "rise_from_the_clean_face_eV": {"rev-vdW-DF2": 0.39, "r²SCAN+rVV10": 0.47, "optB88-vdW": 0.39, "RPBE": 0.92, "range": "0.53 eV, 98% of their mean size (0.08 eV without RPBE)", "signs": "agree"}, "in_rev-vdW-DF2": {"bonded": "Ru to 3 Ru", "bonded_on_the_clean_face": "Ru to 3 Ru", "bonds_to_the_slab_Å": {"Ru1–Ru(s)": [2.36, 2.52, 2.64]}, "own_bonds_Å": {"Ru1–C2": 2.21, "Ru1–C4": 2.18, "C2–C4": 1.43, "Ru1–C6": 2.2, "C4–C6": 1.43, "C6–C8": 1.51, "C8–C11": 1.54, "Ru1–C14": 2.23, "C2–C14": 1.42, "C11–C14": 1.52}, "bader_charge_e": -0.04, "bader_charges_e": {"Ru1": 0.23, "C2": -0.11, "C4": -0.11, "C6": -0.1, "C8": 0.05, "C11": 0.05, "C14": -0.11}, "work_function_eV": {"the_layer_alone": 3.77, "with_it": 3.67}, "wavenumbers_cm-1": "42 61 64 84 108 142 161 216 305 341 390 509 533 554 760 776 791 824 854 876 882 955 983 999 1056 1101 1124 1160 1216 1241 1296 1313 1380 1399 1410 1431 1441 2878 2889 2913 2927 3051 3058 3073 3081", "to_the_nearest_spectators_Å": ["H13–H(l) 1.99", "H15–H(l) 2.11", "Ru1–H(l) 3.48"], "structure_Å": "Ru1 0.00 0.00 1.80; C2 -0.51 0.41 3.91; H3 -1.55 0.64 4.16; C4 -0.09 -0.94 3.77; H5 -0.79 -1.76 3.92; C6 1.22 -1.14 3.24; H7 1.52 -2.16 2.97; C8 2.34 -0.21 3.66; H9 3.19 -0.34 2.96; H10 2.69 -0.51 4.66; C11 1.89 1.27 3.66; H12 2.19 1.76 4.61; H13 2.39 1.81 2.84; C14 0.39 1.42 3.48; H15 0.01 2.45 3.45; Ru(s) 1.58 -0.58 -0.08; Ru(s) 0.15 1.86 -0.07; Ru(s) -1.32 -0.58 -0.07; H(l) 3.03 3.67 2.51; H(l) 0.18 4.26 2.40; H(l) -3.29 -0.91 2.49"}, "notes": ["Some of the clean face's values are from a cell of another width."], "run_times": ["a search for a fragment's layers with the learned potential PET-MAD (160 atoms): 1,648 s on 16 vCPUs (AMD EPYC).", "anneals by molecular dynamics, and relaxations with a learned potential, and not DFT (136 atoms): 129 s on one shared H100.", "relaxations with a learned potential, and not DFT, 2 runs (136 to 151 atoms): 2 s each on one shared H100.", "rev-vdW-DF2 relaxation of a slab in our DFT code, 8 runs (136 to 151 atoms): 193 to 1,807 s each on 16 vCPUs (AMD EPYC, Intel Xeon).", "rev-vdW-DF2 single point on a slab in our DFT code, with a search for lower electronic states, 3 runs (136 to 151 atoms): 86 to 3,021 s each on 16 vCPUs (AMD EPYC, Intel Xeon).", "a search for a fragment's poses with the learned potential PET-MAD (115 atoms): 663 s on 16 vCPUs (AMD EPYC).", "a search for a fragment's poses among spectators with the learned potential PET-MAD (151 atoms): 989 s on 16 vCPUs (AMD EPYC).", "r²SCAN+rVV10 single point on a slab in our DFT code, with a search for lower electronic states, 2 runs (136 to 151 atoms): 325 to 367 s each on 16 vCPUs (AMD EPYC).", "optB88-vdW single point on a slab in our DFT code, with a search for lower electronic states, 2 runs (136 to 151 atoms): 108 to 368 s each on 16 vCPUs (AMD EPYC, Intel Xeon).", "RPBE single point on a slab in our DFT code, with a search for lower electronic states, 2 runs (136 to 151 atoms): 86 to 192 s each on 16 vCPUs (AMD EPYC, Intel Xeon).", "rev-vdW-DF2 force constants of an adsorbate by finite differences in our DFT code, 3 runs (151 atoms): 947 to 1,182 s each on 16 vCPUs (AMD EPYC, Intel Xeon)."]}